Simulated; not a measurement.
{"material": "amorphous Hf₅₃La₃₈Zr₉ oxynitride with 36% N", "nominal_atomic_percent": {"Hf": 20.92, "La": 15.0, "N": 21.79, "O": 38.74, "Zr": 3.55}, "how_its_cells_were_made": "The learned potential PET-MAD-S 1.6 cooled 6 melts of about 99 atoms (starting temperature 4400 to 4500 K) at 97 to 99 K/ps, with its pressure corrected to DFT's, to 45% of their starting temperature, and then to 300 K in a few ps. VASP, in r²SCAN+rVV10 without spin, then relaxed each glass's atoms and volume at 0 K. Springs kept the hot anions from pairing. So fast a quench leaves more disorder than a real glass has, and the composition may really crystallise or unmix.", "cell": "Number 6 of 6. One cell's values scatter about the glass's.", "atoms_in_the_cell": {"Hf": 21, "La": 15, "N": 21, "O": 39, "Zr": 3}, "structure": {"method": "A learned potential's quench, last relaxed in r²SCAN+rVV10 by our DFT code.", "cubic_cell_side_angstrom": 11.339, "positions_angstrom": {"Hf": [[9.34, 5.29, 2.0], [0.61, 3.75, 3.19], [10.87, 2.5, 0.49], [9.24, 1.35, 2.87], [8.35, 4.49, 10.25], [10.7, 1.95, 8.31], [0.07, 10.97, 10.3], [10.48, 6.85, 4.9], [2.31, 2.11, 9.6], [2.07, 9.37, 4.92], [3.46, 3.15, 4.34], [9.34, 9.53, 8.65], [8.34, 7.82, 10.99], [0.6, 0.81, 5.09], [5.13, 6.23, 10.76], [0.54, 8.43, 7.35], [8.01, 8.14, 2.96], [5.46, 8.95, 4.67], [8.08, 11.19, 0.37], [6.09, 9.47, 7.66], [4.91, 0.52, 10.19]], "La": [[3.36, 0.17, 7.15], [8.16, 6.53, 7.5], [8.61, 3.29, 5.64], [2.9, 0.22, 1.93], [6.02, 2.88, 1.4], [0.27, 6.12, 10.26], [2.99, 9.12, 10.09], [10.86, 9.59, 1.96], [1.12, 4.38, 6.84], [5.18, 3.54, 7.52], [6.13, 5.49, 4.28], [2.54, 6.88, 2.66], [9.28, 10.33, 5.45], [6.0, 0.8, 4.44], [3.61, 6.83, 6.96]], "N": [[9.83, 8.19, 6.82], [6.41, 7.54, 0.09], [1.46, 2.87, 4.79], [6.92, 0.99, 10.39], [9.83, 0.22, 8.65], [10.75, 0.18, 3.62], [0.54, 10.3, 6.05], [5.19, 10.42, 6.03], [9.12, 6.24, 9.75], [0.12, 9.16, 9.17], [9.41, 7.25, 1.33], [9.28, 9.7, 10.73], [4.39, 10.51, 0.35], [9.93, 3.25, 2.77], [4.76, 10.29, 8.88], [9.89, 0.69, 0.88], [9.01, 3.05, 8.8], [1.2, 2.64, 1.56], [4.18, 1.79, 8.73], [7.42, 9.51, 4.32], [0.28, 1.72, 10.16]], "O": [[1.4, 2.25, 7.75], [6.99, 4.86, 6.34], [4.08, 4.88, 5.12], [1.83, 4.03, 10.2], [6.99, 2.01, 6.93], [3.57, 2.02, 0.05], [3.83, 7.69, 0.79], [1.09, 6.55, 8.08], [3.15, 4.64, 7.61], [7.75, 4.51, 0.93], [1.64, 5.86, 0.74], [10.21, 4.41, 0.14], [6.4, 4.92, 9.68], [1.18, 10.28, 0.5], [2.45, 11.33, 4.46], [7.52, 9.52, 1.47], [1.53, 8.99, 3.02], [3.61, 7.93, 4.66], [7.36, 0.97, 2.01], [2.07, 11.32, 9.48], [7.59, 8.4, 8.84], [4.75, 10.07, 3.07], [2.58, 8.93, 7.09], [10.1, 5.25, 6.09], [10.52, 1.88, 6.25], [6.03, 7.54, 3.03], [6.56, 3.38, 3.65], [5.9, 7.72, 6.47], [4.55, 4.76, 0.77], [9.9, 8.5, 3.86], [4.16, 7.13, 9.28], [7.76, 10.63, 7.55], [8.49, 6.14, 3.73], [4.33, 2.05, 5.76], [2.58, 4.5, 2.86], [0.99, 7.36, 5.35], [4.26, 1.99, 2.87], [8.29, 1.16, 4.62], [11.23, 5.71, 3.26]], "Zr": [[5.34, 8.97, 1.32], [7.83, 1.18, 8.52], [2.62, 4.01, 0.73]]}}, "density": {"method": "The volume that VASP's r²SCAN+rVV10 gave after the learned potential's quench.", "known_error": "It was 4% from the measured density (root mean square) in 45 oxide glasses and dense films.", "g_per_cm3": 8.0}, "thermal_conductivity": {"method": "Calculated by the harmonic theory of Allen and Feldman, in r²SCAN+rVV10 without spin, by our plane-wave PAW DFT code. That relaxed the cell's atoms again at its volume, to 0.003 eV/Å, and found its force constants by perturbation theory, at 500 eV and Γ. They were interpolated to 4×4×4 wavevectors, with the long-ranged forces of the Born charges. A mode's diffusivity sums its couplings to the others by the heat flux, and we gave that sum's delta function a Gaussian's standard deviation of 1 meV, which is four spacings of the lower half of the modes. The modes have Bose–Einstein statistics, and the structure is frozen at every temperature. Anharmonicity, the long free paths of sound waves, any electrons' heat and a film's interfaces are left out.", "known_error": "It usually reads low, and it failed its check on films. For about 55 bulk oxide glasses at room temperature, it gave a median 0.8 of the measured value, and 0.65 to 1.1 for eight in ten. About a quarter of those were measured as diffusivities, which we multiplied by our own heat capacities. For 19 oxide and nitride films the median was 0.8 too, but that range was 0.5 to 1.6, and it predicted the changes between one laboratory's films no better than assuming none. In–Zn and In–Ga–Zn oxides read 0.45 to 0.75, and no oxide of Hf or Zr could be checked. Other temperatures are nearly unchecked, and the cold values can be much lower still, as Si₃N₄'s was at 100 K.", "at_300_k_w_per_m_k": 0.734, "along_x_y_and_z_at_300_k_w_per_m_k": [0.732, 0.724, 0.745], "by_temperature_w_per_m_k": {"100 K": 0.402, "150 K": 0.53, "200 K": 0.623, "250 K": 0.688, "300 K": 0.734, "400 K": 0.789, "500 K": 0.819, "600 K": 0.837}}, "dielectric_response": {"method": "Perturbation theory in r²SCAN+rVV10 by our DFT code, on a shifted 2×2×2 mesh, with the ions' part from the harmonic modes at Γ. One soft mode can dominate that part in a cell.", "known_error": "These weren't themselves checked against measurements. In 356 oxide cells both constants were a median 2% above those of a method in VASP, whose static constant erred by about 25% against measured oxides. That one was 1.6 to 1.8 times too high for five of nine films with much La or Zr, and only 0.4 to 0.6 of the four highest measured constants, those of Nb₂O₅, SrTa₂O₆, LaLuO₃ and a bismuth borate.", "electronic_dielectric_constant": 5.31, "static_dielectric_constant": 27.4, "mean_born_charges_e": {"Hf": 4.52, "La": 4.27, "N": -3.2, "O": -2.71, "Zr": 4.69}}, "run_times": ["r²SCAN+rVV10 relaxation, perturbation theory with a field and Allen–Feldman sums in our DFT code (99 atoms): 872 s on 16 vCPUs (AMD EPYC)."]}